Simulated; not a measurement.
{"formula": "Ti3V3Pt2", "space_group": "R32", "property": "a calculation that gave no result", "of": {"calculation": "magnetocrystalline anisotropy", "settings": {"functional": "r2SCAN", "self-consistent": false}}, "method": {"name": "magnetocrystalline anisotropy, for the crystal as relaxed in r²SCAN", "program": "dft"}, "caution": "The crystal's structure or ground state is in some doubt; see the notes after the results.", "structure": {"cell": {"a": 6.936, "c": 8.501}, "sites": [["Ti", "9d", 0.2516, 0, 0], ["V", "9e", 0.752, 0, 0.5], ["Pt", "6c", 0, 0, 0.25]], "relaxed_in": "r²SCAN", "starting_structure": "a calculated one from the Open Quantum Materials Database"}, "ground_state": {"method": "r²SCAN", "program": "dft", "energy_above_hull_meV_per_atom": 0, "magnetic_order": "antiferromagnetic"}, "notes_on_the_results": {"notes": ["The anisotropy is not settled, since the spins' response to spin–orbit coupling comes out unstable. An unstable response may be the method's fault, or the calculated collinear order may be no minimum.", "The remaining notes are on the crystal's structure and ground state.", "Only some starts reach its moments, and DFT often gives such a metal moments that the real one lacks, so this one's may not be real.", "In its magnetic order, a distortion strains the crystal by up to 0.4%, which is averaged out in the structure that is given."]}, "run_times": {"this_calculation": ["r²SCAN single point with force-theorem magnetic anisotropy, stopped by an error, 3 runs (16 atoms, 192 k-points, spin-polarised): 3.2 to 5.1 min each on 16 vCPUs (AMD EPYC), summing to 11 min."]}}